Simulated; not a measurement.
{"formula": "Pt2FeGa", "space_group": "P4/mmm", "property": "Bader charges", "method": {"name": "r²SCAN, with Bader's analysis of the density", "program": "our DFT code", "known_error": "In our tests on over 100 crystals, our DFT code's and VASP's mean charges of an element differed by 0.01 e in the median, and by about 0.3 e at most, in perchlorates, where our DFT code's match a calculation with all the electrons."}, "notes": ["A Bader charge is not an oxidation state: in a salt it's usually smaller, and in an alloy it also counts how the atoms share the space.", "Our own script averages the atoms' charges, and gives any maximum of the density on a bond between two like atoms of a non-metal or metalloid to those atoms.", "Electrons between the atoms, as in an electride, count as an atom's unless the density has a maximum there.", "The values leave out spin–orbit coupling.", "The remaining notes are on the crystal's structure and ground state.", "r²SCAN puts the magnetic metals Cr, Fe and Co too low in energy beside many of their compounds, so one that has been made can seem unstable, most of all where that element is among its competing phases.", "r²SCAN can give a metal moments that are too large, or that the real one lacks, and can choose the wrong order."], "structure": {"cell": {"a": 3.937, "c": 3.687}, "sites": [["Pt", "2e", 0, 0.5, 0.5], ["Fe", "1a", 0, 0, 0], ["Ga", "1c", 0.5, 0.5, 0]], "relaxed_in": "r²SCAN", "starting_structure": "a calculated one from the Open Quantum Materials Database"}, "values": {"mean_charges_e": {"Pt": -0.78, "Fe": 0.78, "Ga": 0.78}, "mean_basin_volumes_Å3": {"Pt": 18.1, "Fe": 10.2, "Ga": 10.8}}, "ground_state": {"method": "r²SCAN", "program": "our DFT code", "energy_above_hull_meV_per_atom": 69, "magnetic_order": "antiferromagnetic"}, "run_times": {"this_property": ["Our DFT code, r²SCAN single point with Bader charges (8 atoms, 1,800 k-points, spin-polarised): 66 s on 16 vCPUs (Intel Xeon)."]}}